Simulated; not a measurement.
{"formula": "Li3TbEr2Se6", "space_group": "C2/m", "property": "refractive index and optical absorption", "method": {"name": "r²SCAN by independent particles, moved to HSE06's gap, without excitons, local fields, phonons or spin–orbit coupling", "program": "our DFT code", "known_error": "We have no test with 4f electrons held in the core, and in our tests on 54 other crystals with direct gaps over 1.2 eV, it missed the refractive index measured below the gap by 3% on average."}, "notes": ["The 4f electrons of Tb and Er are held in the core, so every transition from or to them is missing, and the real crystal can absorb light below these onsets.", "The onsets share the error of HSE06's gap. In our tests on six semiconductors with 4f electrons in the core, HSE06's gap was narrower than the measured one, mostly an edge of absorption, by 0.35 eV on average and by up to 0.6.", "Coordinates of k are in the reciprocal axes of the conventional cell.", "The remaining notes are on the crystal's structure and ground state.", "Tb and Er are calculated as trivalent, with their 4f electrons held in the core, so those moments and levels are left out. Their PAW files are pslibrary's, regenerated with an added f projector that was set by agreement with VASP.", "The gap in r²SCAN is typically 20 to 30% too narrow, by our tests."], "caution": "Some of these results are doubtful; see the notes after them.", "structure": {"cell": {"a": 6.992, "b": 12.112, "c": 6.888, "beta": 109.78}, "sites": [["Li", "2a", 0, 0, 0], ["Li", "4g", 0, 0.3327, 0], ["Tb", "2d", 0, 0.5, 0.5], ["Er", "4h", 0, 0.1666, 0.5], ["Se", "4i", 0.2468, 0, 0.7508], ["Se", "8j", 0.2482, 0.1684, 0.2499]], "relaxed_in": "r²SCAN", "starting_structure": "a calculated one from the Alexandria database"}, "values": {"refractive_index_at_long_wavelengths": 2.47, "electronic_permittivity": 6.08, "refractive_index_at_589_nm": 2.63, "refractive_index_at_589_nm_by_polarisation": {"perpendicular to the ab plane": 2.53, "along a": 2.68, "along b": 2.68}, "birefringence_at_long_wavelengths": 0.11, "birefringence_at_589_nm": 0.15, "abbe_number": null, "onset_of_direct_absorption_at_1_per_μm_eV": 3.56, "onset_above_band_gap_eV": 1.17, "onset_of_direct_absorption_at_10_per_μm_eV": 3.61, "direct_absorption_at_589_nm_per_μm": 0, "efficiency_of_an_ideal_solar_cell_0.5_μm_thick_by_direct_absorption_percent": 0.7}, "ground_state": {"method": "r²SCAN", "program": "our DFT code", "energy_above_hull_meV_per_atom": 0, "magnetic_order_without_4f_moments": "none"}, "notes_on_the_results": {"notes": ["Every transition is moved up by 0.43 eV, which makes the least direct gap 2.98 eV, as in HSE06. The band gap in HSE06 is 2.39 eV, and without phonons nothing is absorbed between the two.", "The transition across r²SCAN's least direct gap, at a point near k = (0.01, 0.75, 0), is forbidden or nearly so: its Kane energy 2|p|²/m is under 0.01 eV. The first transition at that point whose mean Kane energy is 1 eV or more lies 0.69 eV higher.", "Direct absorption that is under 1 per μm, but can still matter in a thick piece, begins at the least direct gap of 2.98 eV.", "The polarisations' onsets lie close together: their spread, from where one reaches 1 per μm to where all do, is 0.02 eV.", "Up to 10 eV, the mean ε₂, smoothed by 0.1 eV, has peaks of 13 at 4.0 eV and 11 at 7.1 eV.", "The mean index rises by 0.1465 from 656 to 486 nm, for an Abbe number of 11.1, which doesn't count, since with phonons the crystal would absorb some of that light across its indirect gap.", "Sunlight (AM1.5G) offers 7.6 mA/cm² above the band gap of 2.39 eV, of which a film 500 nm thick on a mirror, with no reflection at its front, absorbs 0.4 by direct transitions. With only the radiative loss of a perfect absorber with that gap, a film's efficiency would be 0.7%. With so indirect a gap a real film also absorbs with a phonon's help, as silicon does, and could be far more efficient."]}, "run_times": {"this_property": ["Our DFT code, HSE06 single point with band energies (12 atoms, 36 k-points, bands at 4 k-points): 2.8 min on 16 vCPUs (Intel Xeon).", "Our DFT code, r²SCAN single point with independent-particle optics (12 atoms, 4×4×4 k-mesh, 136 bands, k·p interpolation between the k-points): 3.1 min on 4 vCPUs (Intel Xeon).", "Our DFT code, r²SCAN single point with independent-particle optics (12 atoms, 4×4×4 k-mesh, 1 k-point for the optics, 39 empty bands): 48 s on 4 vCPUs (Intel Xeon).", "Together these used 60 vCPU-minutes."]}}